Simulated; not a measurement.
{"formula": "Rb2KScF6", "space_group": "I4/m", "property": "elastic stiffness", "method": {"name": "r²SCAN, from the stresses under small strains with the atoms relaxed, at 0 K", "program": "dft", "known_error": "In our tests of r²SCAN on semiconductors and insulators without moments, the bulk modulus was typically 6% from the measured one (167 crystals), and the shear modulus 4%, mostly too high (57)."}, "notes": ["The remaining notes are on the crystal's structure and ground state.", "The gap of a halide in r²SCAN is typically 25 to 35% too narrow, by our tests."], "caution": "Some of these results are doubtful; see the notes after them.", "values": {"bulk_modulus_GPa": null, "shear_modulus_GPa": null, "young_modulus_GPa": null, "poisson_ratio": null, "elastically_stable": null, "elastic_constants_GPa": null, "density_g_per_cm3": 3.38}, "structure": {"cell": {"a": 6.298, "c": 9.151}, "sites": [["Rb", "4d", 0, 0.5, 0.25], ["K", "2a", 0, 0, 0], ["Sc", "2b", 0, 0, 0.5], ["F", "4e", 0, 0, 0.2789], ["F", "8h", 0.2239, 0.3379, 0]], "relaxed_in": "r²SCAN", "starting_structure": "a measured one from the Crystallography Open Database"}, "ground_state": {"method": "r²SCAN", "program": "dft", "energy_above_hull_meV_per_atom": 0, "magnetic_order": "none"}, "notes_on_the_results": {"notes": ["A strain of about 1% moves atoms by up to 0.16 Å, too far for the stresses to be taken as linear in it, so there are no reliable elastic constants. The crystal is very soft along that motion, or unstable. Atoms of the site F1, counting that element's sites in the structure's order, move furthest, one of them roughly along [1−10], under the strain ε₃ = −1%, ε₄ = −1.5%, ε₆ = −1.5% (x along a and y in the plane of a and b).", "A linear fit to the stresses all the same gives, in GPa, C₁₁ = 54.6, C₁₂ = 30.2, C₁₃ = 26.2, C₃₃ = 79.3, C₄₄ = 0.5, C₆₆ = 27.1, C₁₆ = −5.9 (atoms relaxed under strains of about 1%, x along a and y in the plane of a and b). Hill's mean of those gives a bulk modulus of 38.9 GPa and a shear modulus of 6.9 GPa. These numbers may be far off, and don't count as results."]}, "run_times": {"this_property": ["r²SCAN relaxation in a fixed cell for the elastic constants, 4 runs (10 atoms, 5×5×5 k-mesh): from 12 s (4 steps) to 19 s (6 steps) on 16 vCPUs (AMD EPYC), summing to 58 s."]}}